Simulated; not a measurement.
{"formula": "Rb2ScSi4O10F", "space_group": "I4/m", "property": "lattice thermal conductivity", "of": {"temperature_K": 600}, "method": {"name": "the phonons' Boltzmann equation with three-phonon, four-phonon and isotope scattering, and wave-like tunnelling between branches, on forces from r²SCAN", "program": "The DFT code, phono3py 4.13 and FourPhonon 1.3, with our own scripts for the force constants", "known_error": "In our test of r²SCAN near 300 K on 7 crystals with such strongly damped phonons, it was typically a factor of 1.4 from the measured value, and mostly too low."}, "notes": ["The conductivity is a mean over directions, for the perfect lattice as it is at 0 K, whether or not that survives to this temperature.", "The force constants were fitted to the forces in 40 randomly displaced supercells, with Born charges found by perturbation theory with r²SCAN.", "The strongest bonds set the cubic forces' share, which says little of a loosely held atom.", "The carriers' medians are weighted by the heat that each mode carries, and that of the free path needn't be the product of the other two. These medians follow whichever modes still carry the heat, so more scattering can raise them.", "Branches are counted from the lowest at each wavevector.", "The phonons' mesh has 90 wavevectors, and a listed mode's share of the heat is that of all its equivalent wavevectors together. The modes nearest Γ also stand for the longer waves that the mesh misses, so their shares, and those of the lowest frequencies, depend on the mesh. The four-phonon rates are sampled at random, so the lifetime and share of a mode that is scattered mostly that way can be far off.", "Tunnelling between branches is in the conductivity, and is left out of the shares of the heat and of the medians.", "An element's sites are numbered in the order in which the structure lists them.", "Wavevectors q are in the reciprocal axes of the conventional cell.", "The remaining notes are on the crystal's structure and ground state.", "The gap in r²SCAN is typically 20 to 30% too narrow, by our tests."], "caution": "Some of these results are doubtful; see the notes after them.", "structure": {"cell": {"a": 11.3, "c": 8.328}, "sites": [["Rb", "8h", 0.1866, 0.191, 0], ["Sc", "4e", 0, 0, 0.2572], ["Si", "16i", 0.009, 0.6863, 0.3097], ["O", "8h", 0.1794, 0.4582, 0], ["O", "16i", 0.0006, 0.8164, 0.2415], ["O", "16i", 0.1156, 0.3849, 0.284], ["F", "2a", 0, 0, 0], ["F", "2b", 0, 0, 0.5]], "relaxed_in": "r²SCAN", "starting_structure": "a measured one from the Crystallography Open Database"}, "values": {"conductivity_W_per_m_K": 1.4, "conductivity_by_axis_W_per_m_K": {"a": 1.3, "b": 1.3, "c": 1.5}, "isotopically_pure_conductivity_W_per_m_K": 1.4, "conductivity_in_100_nm_grains_W_per_m_K": 1.3, "conductivity_by_axis_within_one_100_nm_grain_W_per_m_K": {"a": 1.3, "b": 1.3, "c": 1.5}, "frequency_below_which_heat_is_carried_in_100_nm_grains_cm-1": {"50%": 141, "90%": 473}, "percent_of_heat_by_the_lowest_three_branches_in_100_nm_grains": 33, "lattice_thermal_diffusivity_mm2_per_s": 0.56, "isochoric_heat_capacity_MJ_per_m3_K": 2.45, "heat_carriers": {"median_free_path_nm": 0.77, "median_speed_km_per_s": 2.1, "median_lifetime_ps": 0.4, "percent_of_heat_capacity_that_carries_half_the_heat": 5.0}, "frequency_below_which_heat_is_carried_cm-1": {"50%": 131, "90%": 469}, "percent_of_heat_by_frequency_cm-1": {"0 to 100": 41, "100 to 200": 20, "200 to 300": 14, "300 to 400": 7, "400 to 500": 9, "500 to 600": 2, "600 to 700": 2, "over 700": 4}, "percent_of_heat_by_branch": {"1": 12, "2": 20, "3": 4, "4": 1, "5": 1, "6": 1, "7 to 108": 61}, "modes_that_carry_the_most_heat": [{"branch": 2, "at": "q = (1/3, 0, 0)", "equivalent_wavevectors": 4, "frequency_cm-1": 36, "speed_km_per_s": 3.4, "lifetime_ps": 7.4, "percent_of_heat": 12.9}, {"branch": 3, "at": "q = (0, 0, 1/5)", "equivalent_wavevectors": 2, "frequency_cm-1": 51, "speed_km_per_s": 5.9, "lifetime_ps": 2.1, "percent_of_heat": 4.0}, {"branch": 1, "at": "q = (1/3, 1/3, 0)", "equivalent_wavevectors": 4, "frequency_cm-1": 49, "speed_km_per_s": 3.1, "lifetime_ps": 3.2, "percent_of_heat": 3.8}, {"branch": 2, "at": "q = (1/3, 0, 1/5)", "equivalent_wavevectors": 8, "frequency_cm-1": 47, "speed_km_per_s": 2.8, "lifetime_ps": 2.0, "percent_of_heat": 3.7}, {"branch": 1, "at": "q = (1/3, 0, 0)", "equivalent_wavevectors": 4, "frequency_cm-1": 25, "speed_km_per_s": 2.5, "lifetime_ps": 2.6, "percent_of_heat": 2.6}, {"branch": 1, "at": "q = (1/3, 0, 1/5)", "equivalent_wavevectors": 8, "frequency_cm-1": 35, "speed_km_per_s": 2.3, "lifetime_ps": 1.1, "percent_of_heat": 1.4}, {"branch": 2, "at": "q = (1/3, 1/3, 1/5)", "equivalent_wavevectors": 8, "frequency_cm-1": 59, "speed_km_per_s": 2.1, "lifetime_ps": 1.1, "percent_of_heat": 1.0}, {"branch": 1, "at": "q = (0, 0, 1/5)", "equivalent_wavevectors": 2, "frequency_cm-1": 27, "speed_km_per_s": 2.8, "lifetime_ps": 2.1, "percent_of_heat": 0.9}], "heat_capacity_weighted_anharmonic_linewidth_percent_of_frequency": 7.9, "that_linewidth_without_four_phonon_scattering_percent": 4.1, "cubic_forces_at_classical_thermal_displacements_percent_of_harmonic": 19, "four_phonon_percent_of_heat_carrying_phonons_scattering": 30, "tunnelling_percent_of_conductivity": 66}, "ground_state": {"method": "r²SCAN", "program": "dft", "energy_above_hull_meV_per_atom": 0, "magnetic_order": "none"}, "notes_on_the_results": {"notes": ["The conductivity would be 25% higher without four-phonon scattering, and 1% higher in the relaxation-time approximation.", "Our own correction for the longest sound waves, which phono3py's mesh samples poorly, gives 4% of the conductivity.", "The grains' walls are taken to scatter every phonon. The conductivity in grains includes 0.90 W/(m K) of tunnelling, which was calculated again with the walls' scattering added to the modes' widths. The values by axis within one grain include tunnelling.", "Tunnelling isn't calculated again for the mean values without four-phonon scattering and with one isotope of each element, but is held at 0.90 W/(m K).", "By the fitted force constants, the lowest optical mode at Γ is 71 cm⁻¹, moving the atoms mostly perpendicular to c, with 49% of its kinetic energy on Rb, 37% on O (27% on O2) and 14% on Si; and the lowest mode of the waves that double the cell, at q = (1/2, 0, 1/2), is 52 cm⁻¹, moving the atoms mostly perpendicular to c, with 50% of its kinetic energy on Rb, 33% on O (19% on O3 and 12% on O2) and 11% on Si. A mode can be low because its atoms are heavy, so these shares needn't show which atom is held most loosely.", "At 600 K its phonons are strongly damped. Heat then also shifts their frequencies, which is left out, and can change the value by a third or more.", "A separate calculation of its harmonic spectrum, by frozen waves, found no imaginary mode at its own wavevectors."]}, "run_times": {"this_property": ["Drawing of randomly displaced supercells: 3 s on 4 vCPUs (AMD EPYC).", "r²SCAN single point, 44 runs: from 12 s (144 atoms, 2 k-points) to 41 s (144 atoms, 2×2×2 k-mesh) on 16 vCPUs, summing to 14 min.", "r²SCAN DFPT permittivity and Born charges with their ground state (36 atoms, 3×3×3 k-mesh, further k-points of its own for the field's response): 22 s on 16 vCPUs (AMD EPYC).", "phono3py and FourPhonon, phonon Boltzmann transport with three-phonon scattering and randomly sampled four-phonon processes, after a fit of force constants to given forces (36 atoms, 90 three-phonon q-points): 4.1 min on 16 vCPUs (AMD EPYC).", "Together these used 5.0 vCPU-hours."]}}